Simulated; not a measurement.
{"formula": "Na5Nd4Si4O16F", "space_group": "I-4", "property": "point defect", "of": {"defect": "Nd vacancy"}, "method": {"name": "DD-RSH-CAM supercell at one k-point, with the atoms held where r²SCAN left them after a search in PBEsol, and corrected for its size", "program": "VASP 6.6.1, with our DFT code for the band gap and the permittivities, and pydefect 0.10.1 for the correction"}, "notes": ["Charges from +3 to −3 were calculated, in a supercell of 90 atoms whose images lie 11.8 Å apart. There, at one mean-value k-point, away from Γ, VASP relaxed 73 defect structures with PBEsol, and then, with r²SCAN, the best at each charge that the defect held. A relaxation stops, often at its first step in the second functional, once it is predicted to gain under 4 meV more in the first or 8 meV in the second, and that gain is counted. One that runs out of steps may have up to 50 meV left. The size correction (after Kumagai and Oba) uses a static permittivity of 10.3 to 16.3 by axis.", "The remaining notes are on the crystal's structure and ground state.", "Nd is calculated as trivalent, with its 4f electrons held in the core, so their moment and levels are left out. Its PAW file is pslibrary's, regenerated with an added f projector that was set by agreement with VASP.", "The gap in r²SCAN is usually too narrow, but the 4f levels that are left out, above all Pr's and Tb's, can really lie inside a wide gap, and make the real one narrower still."], "caution": "Some of these results are doubtful; see the notes after them.", "structure": {"cell": {"a": 11.922, "c": 5.483}, "sites": [["Na", "2a", 0, 0, 0], ["Na", "8g", 0.0887, 0.3944, 0.4849], ["Nd", "8g", 0.1171, 0.8159, 0.4788], ["Si", "8g", 0.1016, 0.2476, 0.9905], ["O", "8g", 0.0362, 0.2155, 0.7396], ["O", "8g", 0.0464, 0.184, 0.2231], ["O", "8g", 0.106, 0.3835, 0.0293], ["O", "8g", 0.2021, 0.7697, 0.0532], ["F", "2b", 0, 0, 0.5]], "relaxed_in": "r²SCAN", "starting_structure": "a calculated one from the Materials Project"}, "values": {"host_band_gap_eV": 8.44, "stable_charges": [0, -1, -2, -3], "further_charges_may_be_stable": true, "transition_levels": [{"charges": "0/-1", "above_valence_band_eV": 2.53, "below_conduction_band_eV": 5.91}, {"charges": "-1/-2", "above_valence_band_eV": 3.47, "below_conduction_band_eV": 4.97}, {"charges": "-2/-3", "above_valence_band_eV": 3.54, "below_conduction_band_eV": 4.9}]}, "ground_state": {"method": "r²SCAN", "program": "our DFT code", "energy_above_hull_meV_per_atom": 0, "magnetic_order_without_4f_moments": "none"}, "notes_on_the_results": {"notes": ["VASP then ran DD-RSH-CAM on six of the defect's structures and on the perfect cell, with the atoms held. Those are the states that were stable in r²SCAN or might become so, and the hybrid hasn't tested any other charge. The valence-band top is the perfect cell's highest level, moved by r²SCAN's step from its k-point to the true top, and the gap of 8.4 eV is DD-RSH-CAM's by our DFT code. The 4f electrons of Nd are held in the core, so any band edge, level or trapping that they would bring is left out. DD-RSH-CAM's share of exact exchange falls from 100% at short range to 33% at long range, which is the inverse of the crystal's electronic permittivity, and is half way between at 0.4 Å.", "As the Fermi level rises through the gap, the defect's charge goes from 0 to −1, then −2, then −3. (0/−1) lies 2.53 eV above the valence-band top and 5.91 eV below the conduction-band bottom. (−1/−2) lies 3.47 eV above the valence-band top and 4.97 eV below the conduction-band bottom. (−2/−3) lies 3.54 eV above the valence-band top and 4.90 eV below the conduction-band bottom. No positive state was found to be stable in the gap (though the crossing (+1/0) lies only 0.05 eV inside the valence band).", "Counting from the valence-band top, the study from r²SCAN's energies, in HSE06's gap of 6.3 eV, has (0/−1) at 1.15 eV; (−1/−2) unsettled at 1.30 eV; (−2/−3) at 2.61 eV. That puts (0/−1) 5.18 eV and (−2/−3) 3.71 eV below HSE06's conduction-band bottom. That study's energy at a charge of −2 isn't plain r²SCAN's, whose self-interaction tends to spread a carrier. The trapped hole's energy is taken from its orbital, as calculated in the same structure without that carrier.", "At a charge of −3, its 7 nearest O (at first 2.35 to 2.60 Å away) move by 0.1 to 0.3 Å outwards, and its nearest F (at first 2.60 Å away) moves about 0.15 Å outwards. At a charge of −2, with one unpaired electron and 87% of the atoms' spin on one O, its 7 nearest O (at first 2.35 to 2.60 Å away) move by up to 0.3 Å outwards, and its nearest F (at first 2.60 Å away) moves about 0.15 Å outwards. At a charge of −1, one O atom nearby moves 1.1 Å, and then has 1 O at 1.52 Å and 1 Si at 1.79 Å, while 2 other O atoms move 0.5 Å. At a charge of 0, with one unpaired electron and 70% of the atoms' spin on one O, one Na atom nearby moves 3.3 Å, into the empty site, and then has 5 O at 2.32 to 2.60 Å and 1 F at 2.40 Å, and two O have formed a bond of 1.35 Å.", "At a charge of +1, DD-RSH-CAM leaves a force of 3.1 eV/Å, net of any in the perfect cell, on an atom of a localised state that misses being stable by 0.05 eV, so that state might gain up to some tenths of an eV by relaxing. With self-interaction taken out, the study in r²SCAN traps a hole 2.61 eV from the valence-band top, at a charge of −2. Methods can differ by half an eV or more on such a carrier, even on one structure.", "At a charge of +3, +1 and −1 at least one starting structure didn't settle, or rearranged the whole cell, and is left out. At a charge of −1 or above, the vacancy's holes can bond the anions around it in many ways. So further starting structures brought those anions together, or moved one towards the empty site. The most promising new structures, if any, were also relaxed in r²SCAN, and count where it finds them clearly lower. A still lower one isn't ruled out. At a charge of +2, r²SCAN's own state would be stable. It is left out, since this method can't put a further hole's energy on the same footing as the trapped first one's, so the defect may well turn positive.", "At a charge of 0 it has in effect become Na on Nd's site beside a vacancy of Na. No barrier to that change was calculated, so a plain vacancy may persist, with other levels. Only the nearest neighbours are listed, so longer bonds may be left out.", "The charge −2 is stable by only 0.03 eV, which is within this method's error, so it may not be stable at all. In our tests on nine oxides of Zn, Cd or main-group metals, DD-RSH-CAM's gap was always wider than the measured one, by 0.7 eV on average. So this gap may be too wide, and levels may lie nearer one edge or both than is given."], "on_the_method": {"known_error": "This sort of defect wasn't checked systematically, but donors' levels deeper than 0.1 eV were 0.4 eV from measured ones on average, and anion vacancies' 0.2 eV."}}, "run_times": {"this_property": ["Our DFT code, r²SCAN DFPT permittivity and Born charges with their ground state (30 atoms, 24 k-points): 2.1 min on 16 vCPUs (AMD EPYC).", "Our DFT code, RPA@r²SCAN dielectric matrix at one q-point with its ground state (30 atoms, 3 k-points, 1,626 empty bands, 150 eV screening cutoff): 94 s on 16 vCPUs (AMD EPYC).", "Our DFT code, DD-RSH-CAM single point (30 atoms, 24 k-points): 76 s on 16 vCPUs (AMD EPYC).", "Our DFT code, DD-RSH-CAM's screened stand-in single point with band energies (30 atoms, 24 k-points, bands at 1 k-point): 3.0 min on 16 vCPUs (AMD EPYC).", "Our DFT code, r²SCAN single point (30 atoms, 24 k-points): 17 s on 4 vCPUs (AMD EPYC).", "Our DFT code, HSE06 single point with band energies (30 atoms, 24 k-points, bands at 1 k-point): 2.0 min on 16 vCPUs (AMD EPYC).", "Our DFT code, r²SCAN single point with band energies (30 atoms, 81 k-points, bands at 4 k-points): 13 s on 16 vCPUs (AMD EPYC).", "Our DFT code, r²SCAN DFPT Γ-point phonons, permittivity and Born charges with their ground state (30 atoms, 24 k-points): 16 min on 16 vCPUs (AMD EPYC).", "pydefect, finite-size charge corrections, 88 runs: 2 to 4 s each on 4 vCPUs, summing to 3.6 min.", "Its runs, timed or not, include those on the perfect crystal, and the semilocal search for the defect's structures."]}}